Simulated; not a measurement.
{"title": "Selective deposition: a molecule's loss from a full layer of BuPO₃H₂ [butylphosphonic acid] on amorphous HfO₂ with 6.7 OH per nm², by H₂ [hydrogen]", "notation": "A star marks what is bound to the surface. Where an atom or a bond is called the face's, it may be the layer's.", "scope": "Only a few sorts of loss were searched, and “the by-product” is whatever leaves the layer. No other isomer of what leaves was searched.", "series": [{"series": "Selective deposition: a molecule's loss from a layer of BuPO₃H₂ [butylphosphonic acid] on each surface, by H₂ [hydrogen]", "what_changes": "the surface"}, {"series": "Selective deposition: a molecule's loss from a layer of each inhibitor on amorphous HfO₂ with 6.7 OH per nm², by H₂ [hydrogen]", "what_changes": "the inhibitor"}, {"series": "Selective deposition: a molecule's loss from a layer of BuPO₃H₂ [butylphosphonic acid] on amorphous HfO₂ with 6.7 OH per nm², by each co-reactant", "what_changes": "the co-reactant"}], "method": {"slab": "The slab was cut from a glass that the learned potential PET-MAD-S 1.6 quenched from the melt, and that r²SCAN+rVV10 relaxed to zero stress. Its lower part is held, and carries three split water molecules. That potential placed the water, and annealed the slab, and r²SCAN+rVV10 then chose among several forms. It carries a layer of PC₄H₁₀O₃ from BuPO₃H₂, held by O–Hf bonds, in place of some of the face's OH (BuPO₃H₂ + OH* → PC₄H₁₀O₃* + H₂O), with 4 in the cell, or 3.3 per nm². Learned potentials proposed that packing, and it's full by our own criterion. For each sort of loss up to three molecules were tried, from the half that the potential finds better held (or the nearest pairs, for a disulfide), and the easiest is given. A weaker one may go sooner, and the last ones later. For this record DFT relaxed all but the 49 held atoms of the slab's 169 (Hf₂₈P₄C₁₆H₅₀O₇₁), in a periodic cell of 11.05 by 10.82 Å at 92° (1.19 nm²) that is 35 Å high.", "dft": "Plane-wave PAW DFT, with a cutoff of 540 eV (around which the plane waves fade out), the Γ point alone, Gaussian smearing of 0.01 eV and a dipole correction. Each gas is one molecule in a box, at the same cutoff. Structures were converged on r²SCAN+rVV10's own forces, to 0.03 eV/Å unless a doubt says otherwise, by our optimiser, in which a learned potential only chooses the next point. Each energy is then a single point with a search for lower electronic states, magnetic ones included. The values in HSE06-D3(BJ), optB88-vdW, rev-vdW-DF2 and ωB97M-V are such single points on r²SCAN+rVV10's structures, and not those methods' own minima or saddles.", "search_for_poses": "The bound state is the lowest unreacted one that the searches for reactions met, so only places near the reacting sites were tried.", "search_for_reactions": "The sorts of reaction were chosen by rule, from the molecule's groups and the face's sites. Each was searched with the potential PET-MAD (PET-MAD-S 1.6, learned from r²SCAN without spin), with D3(BJ) added, from many docked starts at a few sites of each kind, by climbing from half-made bonds and by driving them. DFT followed the likeliest paths of the likeliest sorts, going by their tops and by how firmly their products are held. A product is its own path's, where one was joined, and a lower one may lie at another site. A saddle has a negative curvature in DFT, and was followed down on both sides. No barrier was searched for between the gas, the bound state and a path's own start. A lower path, or another reaction altogether, may exist.", "warnings": "The optimiser's points go through the program's interface for dynamics, which can warn of a trajectory's energy whenever the search jumps to an unrelated structure. A real change of electronic state at a given structure shows against its single point, and is then listed as a doubt.", "states": "All of these are r²SCAN+rVV10's, unless a key names another method. An atom's number is its place in the cell, and a bonded neighbour is any atom within about 1.3 times the sum of the covalent radii, which at a saddle can be a mere contact. An imaginary wavenumber is from DFT's curvature along a direction that the optimiser's model gave, so its size is a lower limit. A slab's gap and edges are those of the whole thin slab at its k-points, surface states and underside included, so they aren't the material's own. Where a molecule has no bound empty level, its LUMO is a state of its box. The dipole is the whole cell's, and is positive where its positive end is on top. Lists of vibrations hold the other atoms still, and so can give a smaller imaginary one. Positions are those of the molecule and the atoms that hold it, with the vacuum along +z."}, "known_errors": ["This method's transition states missed our check against measurements: r²SCAN+rVV10 put 18 of 19, mostly of small molecules on silicon and metals, lower against the gas than experiments do, and was off by 0.38 eV on average (76% of their mean size, or 3.7 decades in a rate at 250 °C), and rev-vdW-DF2 by 0.30 eV (59%). A second check judged r²SCAN+rVV10's mean errors by pass marks that we fixed beforehand. Its measurements are mostly of small molecules, and its desorptions mostly of weakly bound ones, near 200 K. The 55 free-energy barriers to desorption from metals were 22% off, mostly too high, which passes, but is no better than guessing one value for all (rev-vdW-DF2 was 30% off, mostly too low, and misses). Without Au and Ag r²SCAN+rVV10's error is 32%, which would miss. The 31 on bare oxides and graphite were 18% off, which passes (rev-vdW-DF2 was 29% off, and misses). The 20 prefactors of desorption were 1.5 decades off, mostly too high, which only just passes, but is no better than guessing one value for all. The 16 free-energy barriers to a first reaction on metals were 26% off, mostly too low, which misses (rev-vdW-DF2 was 26% off, mostly too low, and misses). The 14 free-energy barriers to a layer's decomposition on metals were 51% off, mostly too high, which misses, and is no better than guessing one value for all (rev-vdW-DF2 was 50% off, and misses). The worst was four times too high, in a perfect layer that left its fragments no free site, and 3 more layers gave no value. The 10 chances that a precursor reacts at a collision were 4.2 decades off, too high in 8, which misses, and is no better than guessing one value for all (rev-vdW-DF2 was 4.0 decades off, too high in 8, and misses). About half of those references are our estimates from the dose that saturates a face, whereas the calculation is for its best site. The 12 chances that H₂ or CH₄ reacts at a collision with a metal were 1.6 decades off, too high in 12, which passes (rev-vdW-DF2 was 1.0 decades off, too high in 10, and passes). The 43 full layers' densities were 27% off, which misses. On metals the outcome was right for 42 of 43 molecules that react on heating, and 18 of 27 that leave whole, which misses. Another 5 of its slowest cases hadn't ended. No rate was checked for a precursor of Mo, Ru or Hf, on a native oxide, or for any precursor on a layer.", "Outside the rates, energies are electronic ones, extrapolated to no smearing, with no zero-point, thermal or entropy terms and no spin–orbit coupling. They hold for this slab and coverage, and the slab's size wasn't varied for this case.", "The layer is one small, perfect patch, and its neighbours' rearranging adds noise to every energy. A molecule beside a gap, a step or an earlier loss may go much sooner. One that has made further bonds to the face or to its neighbours, which this layer leaves out, may go much later.", "These are calculated steps on ideal slabs, and no forecast of whether or where a film grows, even where the methods agree. A rule that we built on such steps called 22 of 50 published cases of selective deposition rightly (44%), where always saying “no selectivity” gets 25."], "doubts": ["This is one patch of 1.2 nm² of one glass, whose sites differ from each other and from other patches'.", "Some of these results are doubtful; see the notes after them."], "binding": {"value": {"quantity": "adsorption energy, which is negative where it binds. With its sign turned it's the barrier to desorption, if none lies in the way of adsorption", "eV": {"r²SCAN+rVV10": -0.02, "HSE06-D3(BJ)": -0.03, "optB88-vdW": -0.03, "rev-vdW-DF2": -0.02, "ωB97M-V": -0.02}, "agreement": "The slab's 5 methods with dispersion agree on the sign, and span 0.01 eV."}, "held_by": "no bond or hydrogen bond, going by distances", "shortest_distances_Å": {"its H to the face's H": 2.92}, "states": {"the surface alone": {"bonded_neighbours_Å": {"H106": "C98 1.09", "H125": "C116 1.09"}, "bader_charges_e": {"H106": -0.02, "H125": -0.02}, "gap_eV": {"r²SCAN+rVV10": 4.33, "HSE06-D3(BJ)": 5.45}, "band_edges_from_the_vacuum_eV": {"r²SCAN+rVV10": {"highest_filled": -5.85, "lowest_empty": -1.53}, "HSE06-D3(BJ)": {"highest_filled": -6.57, "lowest_empty": -1.12}}, "dipole_e_Å": 0.36}, "the free molecule": {"bonded_neighbours_Å": {"H170": "H171 0.74", "H171": "H170 0.74"}, "bader_charges_e": {"H170": 0.0, "H171": 0.0}, "homo_lumo_gap_eV": {"r²SCAN+rVV10": 10.91, "HSE06-D3(BJ)": 11.49}}, "the bound molecule": {"bonded_neighbours_Å": {"H106": "C98 1.09", "H125": "C116 1.09", "H170": "H171 0.74", "H171": "H170 0.74"}, "bader_charges_e": {"H106": -0.01, "H125": -0.01, "H170": 0.0, "H171": 0.0, "sum over the atoms from the gas": 0.0}, "gap_eV": {"r²SCAN+rVV10": 4.33, "HSE06-D3(BJ)": 5.45}, "dipole_e_Å": 0.36}}, "vibrations": {"method": "r²SCAN+rVV10, harmonic, with imaginary wavenumbers written as negative", "moving_atoms": "H2", "zero_point_energy_less_the_reactants_eV": 0.01, "wavenumbers_per_cm": [4422, 105, 75, 66, -9, -99]}, "positions_Å": "C98 2.98 4.25 23.25; H106 3.50 3.34 22.94; C116 1.11 1.23 22.10; H125 1.62 1.95 22.74; H170 3.49 1.40 25.12; H171 3.44 0.74 24.78"}, "reactions": [{"sort": "the group's replacement by the co-reactant", "equation": "C₄H₁₀O₃P* + H₂ → BuPO₃H₂ + H*", "outcome": "DFT joined no sound path from the reactants to the product. A further search near the proposed top found a saddle.", "values": [{"quantity": "barrier, from the bound molecule to the highest saddle", "eV": {"r²SCAN+rVV10": 1.85, "HSE06-D3(BJ)": 1.8, "optB88-vdW": 1.97, "rev-vdW-DF2": 1.91, "ωB97M-V": 1.82}, "agreement": "The slab's 5 methods with dispersion span 0.17 eV, or 9% of r²SCAN+rVV10's value."}, {"quantity": "energy of the highest saddle, from the reactants apart", "eV": {"r²SCAN+rVV10": 1.83, "HSE06-D3(BJ)": 1.77, "optB88-vdW": 1.94, "rev-vdW-DF2": 1.88, "ωB97M-V": 1.79}, "agreement": "The slab's 5 methods with dispersion agree on the sign, and span 0.17 eV, or 9% of r²SCAN+rVV10's value."}, {"quantity": "reaction energy with the by-product in the gas, from the reactants apart", "eV": {"r²SCAN+rVV10": 3.77, "HSE06-D3(BJ)": 3.72, "optB88-vdW": 3.79, "rev-vdW-DF2": 3.45, "ωB97M-V": 3.8}, "agreement": "The slab's 5 methods with dispersion agree on the sign, and span 0.35 eV, or 9% of r²SCAN+rVV10's value."}], "states": [{"state": "the saddle", "lengths_Å": {"H171–O139": 0.98, "H170–Hf79": 1.94, "H170–H171": 1.95, "O139–Hf79": 2.75, "O141–Hf62": 2.36}, "imaginary_wavenumber_per_cm": 98, "bonded_neighbours_Å": {"Hf62": "O61 2.00, O42 2.04, O78 2.06, O53 2.15, O80 2.17, O54 2.25, O141 2.36", "Hf79": "H170 1.94, O51 2.09, O65 2.10, O75 2.16, O53 2.17, O78 2.17, O81 2.34", "O139": "H171 0.98, P138 1.60", "O141": "P138 1.49, Hf62 2.36", "H170": "Hf79 1.94, Hf55 2.30", "H171": "O139 0.98"}, "bader_charges_e": {"Hf62": 2.7, "Hf79": 2.61, "O139": -1.45, "O141": -1.54, "H170": -0.57, "H171": 0.64}, "gap_eV": {"r²SCAN+rVV10": 4.24, "HSE06-D3(BJ)": 5.22}, "dipole_e_Å": 0.47}, {"state": "the surface after the step", "is": "a minimum", "lengths_Å": {"H170–Hf79": 1.87}, "bonded_neighbours_Å": {"Hf62": "O42 1.99, O61 2.01, O78 2.01, O53 2.15, O80 2.17, O54 2.17", "Hf79": "H170 1.87, O51 2.06, O78 2.14, O53 2.16, O75 2.20, O81 2.27, O65 2.29", "H170": "Hf79 1.87"}, "bader_charges_e": {"Hf62": 2.66, "Hf79": 2.62, "H170": -0.58}, "gap_eV": {"r²SCAN+rVV10": 3.82, "HSE06-D3(BJ)": 4.75}, "band_edges_from_the_vacuum_eV": {"r²SCAN+rVV10": {"highest_filled": -5.68, "lowest_empty": -1.86}, "HSE06-D3(BJ)": {"highest_filled": -6.21, "lowest_empty": -1.46}}, "dipole_e_Å": 0.14}], "vibrations_at_its_top": {"method": "r²SCAN+rVV10, harmonic, with imaginary wavenumbers written as negative", "moving_atoms": "C4H13O5P", "zero_point_energy_less_the_reactants_eV": 0.17, "wavenumbers_per_cm": [3614, 3453, 3102, 3090, 3075, 3062, 3035, 3021, 3008, 3004, 2995, 2479, 1499, 1493, 1490, 1481, 1471, 1424, 1398, 1388, 1347, 1330, 1301, 1242, 1227, 1197, 1140, 1112, 1076, 1067, 1056, 1020, 996, 966, 914, 906, 901, 861, 813, 802, 780, 765, 727, 693, 664, 570, 528, 494, 477, 466, 459, 405, 391, 361, 339, 333, 284, 266, 263, 190, 169, 163, 143, 123, 96, 80, 79, 52, -54]}, "positions_Å": {"the saddle": "O42 10.36 5.02 12.66; O51 15.04 2.82 14.95; O53 11.06 3.13 14.25; O54 11.41 6.86 13.97; Hf55 15.85 4.62 16.04; O61 8.27 4.87 14.51; Hf62 10.25 5.07 14.69; O65 13.17 3.88 13.14; O75 12.70 1.17 15.12; O78 11.93 5.04 15.88; Hf79 13.02 3.31 15.16; O80 9.50 6.82 15.73; O81 14.28 5.26 14.95; C134 6.14 3.72 20.99; C135 7.66 3.69 20.85; C136 8.06 3.36 19.42; C137 9.58 3.32 19.23; P138 10.05 2.90 17.57; O139 11.64 2.84 17.50; O140 9.63 1.41 17.39; O141 9.50 3.87 16.57; H142 5.72 4.45 20.30; H143 5.71 2.75 20.76; H144 5.83 4.00 22.00; H145 8.10 2.96 21.54; H146 8.07 4.67 21.12; H147 7.62 2.40 19.12; H148 7.63 4.12 18.76; H149 10.01 4.30 19.44; H150 10.05 2.59 19.91; H151 9.98 0.77 16.66; H170 13.91 3.67 16.84; H171 12.07 3.73 17.49", "the surface after the step": "O42 10.31 5.02 12.59; O51 14.87 2.74 15.57; O53 11.03 3.15 14.26; O54 11.42 6.85 13.92; O61 8.30 4.73 14.69; Hf62 10.27 5.13 14.58; O65 13.16 3.87 13.12; O75 12.67 1.13 15.04; O78 11.83 5.06 15.85; Hf79 12.90 3.30 15.31; O80 9.50 6.82 15.69; O81 14.23 5.12 15.12; H170 12.48 2.88 17.09"}}], "notes_on_the_results": {"doubts": ["The layer is crowded, in that its weakest molecule gains up to 0.8 eV less than a lone one in r²SCAN+rVV10. Any one molecule's loss can relieve that, so a fast loss may only thin the layer."]}, "run_times": ["r²SCAN+rVV10 relaxation, with the learned potential PET-MAD choosing the steps, 5 runs (152 to 171 atoms): 91 to 180 s each on 16 vCPUs (AMD EPYC, Intel Xeon).", "r²SCAN+rVV10 single point, with a search for lower electronic states, 6 runs (152 to 171 atoms): 165 to 283 s each on 16 vCPUs (AMD EPYC).", "r²SCAN+rVV10 relaxation of a molecule in the DFT code, with the learned potential PET-MAD choosing the steps, 2 runs (2 to 19 atoms): 13 to 33 s each on 8 vCPUs (AMD EPYC).", "r²SCAN+rVV10 single point of a molecule in the DFT code, with a search for lower electronic states, 2 runs (2 to 19 atoms): 18 to 39 s each on 8 vCPUs (AMD EPYC).", "search for the step's paths with the learned potential PET-MAD and D3(BJ) (171 atoms): 9,208 s on 32 vCPUs (AMD EPYC).", "r²SCAN+rVV10 search for saddles and their ends in the DFT code, with the learned potential PET-MAD choosing the steps (171 atoms): 5,757 s on 16 vCPUs (AMD EPYC).", "search for the lowest product with the learned potential PET-MAD and D3(BJ) (171 atoms): 1,100 s on 32 vCPUs (AMD EPYC).", "r²SCAN+rVV10 search near a path's top in the DFT code, with the learned potential PET-MAD choosing the steps (171 atoms): 802 s on 16 vCPUs (AMD EPYC).", "rev-vdW-DF2 single point, with a search for lower electronic states, 4 runs (152 to 171 atoms): 91 to 134 s each on 16 vCPUs (AMD EPYC).", "optB88-vdW single point, with a search for lower electronic states, 4 runs (152 to 171 atoms): 105 to 155 s each on 16 vCPUs (AMD EPYC, Intel Xeon).", "HSE06-D3(BJ) single point, with a search for lower electronic states, 4 runs (152 to 171 atoms): 20 to 24 s each on one H200.", "ωB97M-V single point, with a search for lower electronic states, 4 runs (152 to 171 atoms): 44 to 77 s each on one H200.", "anneals by molecular dynamics, and relaxations with a learned potential, and not DFT (152 atoms): 63 s on one shared H100.", "rev-vdW-DF2 single point of a molecule in the DFT code, with a search for lower electronic states, 2 runs (2 to 19 atoms): 10 to 27 s each on 8 vCPUs (AMD EPYC).", "optB88-vdW single point of a molecule in the DFT code, with a search for lower electronic states, 2 runs (2 to 19 atoms): 10 to 27 s each on 8 vCPUs (AMD EPYC).", "HSE06-D3(BJ) single point of a molecule in the DFT code, with a search for lower electronic states (2 atoms): 9 s on 8 vCPUs (AMD EPYC).", "ωB97M-V single point of a molecule in the DFT code, with a search for lower electronic states (2 atoms): 25 s on 8 vCPUs (AMD EPYC).", "HSE06-D3(BJ) single point of a molecule in the DFT code, with a search for lower electronic states (19 atoms): 9 s on one H200.", "ωB97M-V single point of a molecule in the DFT code, with a search for lower electronic states (19 atoms): 13 s on one H200.", "r²SCAN+rVV10 force constants by finite differences in the DFT code, 8 runs (152 to 171 atoms): 154 to 2,148 s each on 16 vCPUs (AMD EPYC, Intel Xeon).", "r²SCAN+rVV10 force constants by finite differences in the DFT code, 2 runs (2 to 19 atoms): 25 to 601 s each on 8 vCPUs (AMD EPYC)."]}